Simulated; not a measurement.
{"formula": "Cu5In", "space_group": "P-62m", "property": "plasma frequency and Fermi velocity", "method": {"name": "r²SCAN", "program": "The DFT code and BoltzTraP2 26.3.1", "known_error": "In our tests on 28 metals, its plasma frequencies missed the measured ones by 13% in the median and were mostly too high, most of all in the magnets Fe and FeSn, at 1.7 and 2.6 times the measured."}, "notes": ["BoltzTraP2 interpolated the bands from 192 irreducible k-points. The sums over the Fermi surface are at 300 K, without spin–orbit coupling. The plasma frequency is Drude's, unscreened. All electrons are taken to have one mean free path λ, which isn't calculated. Correlations that make electrons heavier are left out."], "structure": {"cell": {"a": 4.599, "c": 4.268}, "sites": [["Cu", "2c", "1/3", "2/3", 0], ["Cu", "3g", 0.3618, 0, 0.5], ["In", "1a", 0, 0, 0]], "relaxed_in": "r²SCAN", "starting_structure": "a calculated one from the Alexandria database"}, "values": {"plasma_frequency_eV": 8.17, "rms_fermi_velocity_1e5_m_per_s": 11.0, "resistivity_times_mean_free_path_1e-16_ohm_m2": 8.45, "lowest_plasma_frequency_eV": 7.76, "highest_plasma_frequency_eV": 8.93, "resistivity_times_mean_free_path_along_best_axis_1e-16_ohm_m2": 7.21, "resistivity_times_mean_free_path_along_worst_axis_1e-16_ohm_m2": 9.25}, "ground_state": {"method": "r²SCAN", "program": "dft", "energy_above_hull_meV_per_atom": 35, "magnetic_order": "none"}, "notes_on_the_results": {"notes": ["The plasma frequency is 7.76 eV in the ab plane and 8.93 along c, with a root mean square of 8.17. On their own k-mesh, these sums have 0.28 states per eV and atom at the Fermi level.", "The resistivity times λ is 9.25 × 10⁻¹⁶ Ω m² in the ab plane and 7.21 along c, with a harmonic mean of 8.45."]}, "run_times": {"this_property": ["r²SCAN single point with band energies, 3 runs (6 atoms, 9×9×9 k-mesh): from 14 s (bands at 84 k-points) to 29 s (bands at 320 k-points) on 4 vCPUs (AMD EPYC), summing to 61 s.", "BoltzTraP2, band interpolation and Boltzmann transport, 2 runs (6 atoms, 4 bands): 15 s (192 irreducible k-points) and 17 s (84 irreducible k-points) on 4 vCPUs (Intel Xeon).", "Together these used 6.2 vCPU-minutes."]}}